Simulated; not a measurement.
{"formula": "Ag3PO4", "space_group": "P-43n", "property": "each d shell's own U and V, and the gap and moments with them", "method": {"name": "linear response for U and V, starting from the crystal as relaxed in r²SCAN", "program": "dft", "settings": {"element": "Ag"}, "run_in": "PBEsol+U+V", "as_run": ["Linear response in the DFT code, in PBEsol, gives this crystal no U. Ag has a full d shell, with every orbital at least 97% filled, and a full shell barely responds to a shift of its levels, so that a U from it would mean nothing."], "in_general": "U, the repulsion within a d shell, and V, that with the ligands' p shells, come from their occupations' response to shifted levels, self-consistently in PBEsol, on the ground state's structure and magnetic order. A U belongs to its functional and orbitals, here the 2+ ions'. Gaps missed measured ones by 0.7 eV on average. A 3d oxide's valence top can be falsely O p, as in LiCoO₂. The DFT code calculates the states, their responses and each U and V. Our own scripts take means, gaps and orbitals' shares from its outputs, and the middle of any V that it gives only as a range."}, "structure": {"cell": {"a": 6.019}, "sites": [["Ag", "6c", 0.25, 0.5, 0], ["P", "2a", 0, 0, 0], ["O", "8e", 0.1488, 0.1488, 0.1488]], "relaxed_in": "r²SCAN", "starting_structure": "a measured one from the Crystallography Open Database"}, "values": {"mean_U_by_linear_response_in_eV": null, "mean_V_to_the_ligands_by_linear_response_in_eV": null, "band_gap_by_PBEsol+U+V_in_eV": null, "largest_moment_of_an_atom_by_PBEsol+U+V_in_μB": null, "d_share_of_the_valence-band_top_by_PBEsol+U+V_in_%": null}, "notes_on_the_results": {"notes": ["Linear response in the DFT code, in PBEsol, gives this crystal no U. Ag has a full d shell, with every orbital at least 97% filled, and a full shell barely responds to a shift of its levels, so that a U from it would mean nothing."]}, "run_times": {"this_calculation": ["PBEsol+U+V ground state (16 atoms, 2×2×2 k-mesh): 2 s on 16 vCPUs (Intel Xeon)."]}}